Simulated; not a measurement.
{"formula": "Y2RuIn8", "space_group": "P4/mmm", "property": "Mössbauer parameters", "of": {"nucleus": "99Ru"}, "method": {"name": "r²SCAN", "program": "dft", "known_error": "In our tests its isomer shifts missed 11 measured ones by 0.06 mm/s on average, of a range of 1.9."}, "notes": ["The parameters are for atoms at rest. Velocities are for the γ ray of 89.4 keV. The coupling is eQVzz, for the excited level's tabulated quadrupole moment Q of +231 mb (Stone, IAEA, INDC(NDS)-0833, 2021).", "The isomer shift is against Ru metal, from the density at the nucleus by a straight line that is fitted to the measured shifts of 11 sites. Four of those are complex ions, which we calculated in salts of our own choice. We haven't compared this nucleus's calculated couplings with measured ones.", "Spin–orbit coupling is left out, which can move the gradients at and beside In. In our tests it moved some heavy elements' by next to nothing, and Bi's in Bi₂Se₃ by over half."], "structure": {"cell": {"a": 4.606, "c": 12.167}, "sites": [["Y", "2g", 0, 0, 0.308], ["Ru", "1a", 0, 0, 0], ["In", "2e", 0, 0.5, 0.5], ["In", "2h", 0.5, 0.5, 0.3079], ["In", "4i", 0, 0.5, 0.1215]], "relaxed_in": "r²SCAN", "starting_structure": "a calculated one from the Alexandria database"}, "values": {"sites": {"Ru": {"isomer_shift_mm_per_s": -0.61, "quadrupole_coupling_mm_per_s": null}}}, "ground_state": {"method": "r²SCAN", "program": "dft", "energy_above_hull_meV_per_atom": 0, "magnetic_order": "none"}, "notes_on_the_results": {"notes": ["At Ru the calculation gives a quadrupole coupling eQVzz of 0.00 mm/s, from Vzz = +0.061 along c and η = 0 (a coarser mesh of k-points changes it by 0.02 mm/s), with Vzz in 10²¹ V/m². The mesh changes the quadrupole coupling by more than its size, so it isn't given as a value.", "By Löwdin's projections, Ru's d orbitals hold 7.68 electrons, and dxy + dx²−y² − (dxz + dyz)/2 − dz² is +0.04, with z along the axis of Vzz. These counts move charge from anions to cations, so they compare only between sites with like neighbours, and to about 0.03 electron. A positive imbalance makes Vzz more positive, but uneven p orbitals, which aren't counted, often outweigh it."]}, "run_times": {"this_property": ["r²SCAN single point with electric field gradients (11 atoms, 726 k-points): 10 s on 16 vCPUs (AMD EPYC).", "r²SCAN single point with electric field gradients (11 atoms, 324 k-points): 10 s on 4 vCPUs (AMD EPYC).", "r²SCAN single point (11 atoms, 324 k-points): 27 s on 4 vCPUs (AMD EPYC).", "Together these used 5.1 vCPU-minutes."]}}